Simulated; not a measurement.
{"step": "CH2CC* → CH2* + C2*", "face": "MnP-type RhSi(011)", "about": "Part of a network of reactions for the thermal atomic layer deposition of RhSi on itself. The slab was cut from the crystal at rev-vdW-DF2's lattice (a = 5.570, b = 3.107, c = 6.393 Å), and is 7.0 Å thick, with its lowest 50% of atoms held and Si outermost. In rev-vdW-DF2 it had the lowest surface energy of 38 endings of 9 low-index faces that aren't polar, each in its smallest cell, at chemical potentials midway between those of the film's equilibria with its two neighbouring solids. In rev-vdW-DF2's tests of this slab with Cl, CO and an adatom, a finer k-mesh than the energies' moved an energy of adsorption by up to 0.02 eV (1.2%), and more held layers by 0.05 eV (3.8%), where the percentages are of those energies' mean size. The film is taken to be this form of the crystal, though it may grow in another, or be amorphous.", "method": "Plane-wave PAW DFT in our DFT code. rev-vdW-DF2 made the structures and vibrations, from starts that learned potentials proposed, and r²SCAN+rVV10, optB88-vdW and RPBE are single points on those structures. optB88-vdW is close kin to rev-vdW-DF2, so their agreement shows little, and RPBE has no dispersion, so it binds large fragments too weakly. A star marks what is adsorbed. Each fragment is alone in its cell on a clean face, where a film that grows is crowded and rough. Energies are electronic, with no zero-point energy unless they say so. The slab is Rh48Si48, with its lowest 48 atoms held, in a cell of 1.58 nm² by 22.5 Å, with a dipole correction. Its k-mesh is 2×2 shifted for structures and 2×2 shifted for energies, which are extrapolated from a Gaussian smearing of 0.2 eV. Each energy had a search for lower electronic states. rev-vdW-DF2's also tested for a magnet, and the other methods have spin only where it found one. Wavenumbers are with the slab held still, so by the reduced mass the stretch of a bond to one of its atoms is too low, by up to about half where that atom is much the lighter. Reactants and products are each at their lowest found, and apart, from runs that aren't among those timed here. Atoms count as bonded within 1.22 times the sum of their covalent radii plus 0.1 Å, and hollows of different stacking aren't told apart.", "search": "The learned potential PET-MAD began 18 scans and 40 guesses with the bonds half made, and refined the lowest, which it also tried at 24 other places. Another learned potential climbed from 32 copies of the lowest tops. DFT tried 1 of the lowest paths, and a lower one may exist. Moves between sites and conformers are taken to be faster than the step. One calculator jumped between all these structures, which is the likely cause of any warning on its trajectory's energy.", "known_errors": ["Against 15 barriers of small molecules on Ru, Rh, Ir and NiAl, derived from measurements (three are those of functionals that match molecular beams, one of them RPBE), the mean absolute error was 0.41 eV (46% of the mean size) in rev-vdW-DF2, 0.50 (55%) in r²SCAN+rVV10, 0.35 (39%) in optB88-vdW and 0.16 (18%) in RPBE. On average rev-vdW-DF2 put the 7 from the gas 0.56 eV (77%) too low, the 5 splittings on the surface 0.29 eV (31%) too low and the 3 recombinations 0.28 eV (22%) too high. In rev-vdW-DF2, 29 differences between them of over 0.2 eV (0.87 on average) were 58% off, and 86% had the right sign. So rev-vdW-DF2 missed our pass mark (0.2 eV and 25%, with differences under 50% off and 85% right in sign). RPBE met it. Trends between faces are barely tested. No measured case had a halogen, a precursor or a large ligand, or was on Mo or a silicide.", "A random 162 steps were searched again on PET-MAD alone, about three times as hard and from another seed. In rev-vdW-DF2 its top was over 0.1 eV lower (about 14% of a typical barrier) in 24, and that much higher in 11. Only 10 of the lower ones were converged saddles that lead to the products, and those were at most 0.5 eV lower.", "As a test of the program alone, VASP made r²SCAN+rVV10 single points on the same structures for 1099 steps of smaller fragments without spin. Its barriers differed from our DFT code's by a mean 0.004 eV (0.6% of their mean size), and by at most 0.03."], "outcome": "The top is a saddle that was converged on DFT's forces, with a negative curvature along its mode. DFT relaxations from its two sides gave the structures before and after it. Those could stop at 0.05 eV/Å, so either may be a shelf and no true minimum.", "top_above_the_reactants_eV": {"rev-vdW-DF2": 1.26, "r²SCAN+rVV10": 1.39, "optB88-vdW": 1.17, "RPBE": 1.26, "range": "0.22 eV, 17% of their mean size (0.22 eV without RPBE)"}, "reaction_energy_eV": {"rev-vdW-DF2": 0.74, "r²SCAN+rVV10": 0.66, "optB88-vdW": 0.65, "RPBE": 0.67, "range": "0.09 eV, 13% of their mean size (0.09 eV without RPBE)", "signs": "agree"}, "rates": {"about": "By transition-state theory, at kT/h over the highest in free energy of the top and the two sides, with no tunnelling, diffusion or count of equivalent paths. Where two fragments meet, a constant is per site, and is to be multiplied by both coverages. The adsorbate's atoms vibrate harmonically on a rigid slab, with imaginary modes and those under 50 cm⁻¹ raised to that, which understates the entropy of what is loosely bound.", "°C": [200, 300, 400], "forward": {"rev-vdW-DF2_zero_point_change_to_the_top_eV": -0.08, "rev-vdW-DF2_prefactor_over_the_top_at_300_°C_per_s": "1.2e+13", "log10_rate_constant_per_s": {"rev-vdW-DF2": [0.4, 2.6, 4.3], "r²SCAN+rVV10": [-1.0, 1.5, 3.3], "optB88-vdW": [1.3, 3.4, 4.9], "RPBE": [0.4, 2.7, 4.3], "range": [2.3, 1.9, 1.6], "range_without_RPBE": [2.3, 1.9, 1.6]}}, "backward": {"rev-vdW-DF2_zero_point_change_to_the_top_eV": 0.0, "rev-vdW-DF2_prefactor_over_the_top_at_300_°C_per_s": "4.4e+12", "log10_rate_constant_per_s": {"rev-vdW-DF2": [7.1, 8.1, 8.8], "r²SCAN+rVV10": [4.8, 6.2, 7.2], "optB88-vdW": [7.1, 8.1, 8.8], "RPBE": [6.4, 7.5, 8.3], "range": [2.3, 1.9, 1.6], "range_without_RPBE": [2.3, 1.9, 1.6]}}}, "in_rev-vdW-DF2": {"apart": {"CH2CC*": "C to 2 Rh and 1 Si; C to 1 Rh and 1 Si; C to 1 Rh", "CH2*": "C to 1 Rh and 1 Si", "C2*": "C to 2 Rh and 1 Si (×2)"}, "along_the_path": {"before": {"eV_against_the_top_on_the_structures_mesh": -1.1, "parting_C2–C3_Å": 1.47, "bonded": "C to 1 Rh and 1 Si; C to 1 Rh; C to 1 Si"}, "top": {"eV_against_the_top_on_the_structures_mesh": 0.0, "parting_C2–C3_Å": 2.01, "bonded": "C to 1 Rh and 1 Si (×2); C to 2 Rh"}, "after": {"eV_against_the_top_on_the_structures_mesh": -0.24, "parting_C2–C3_Å": 2.62, "bonded": "C to 1 Rh and 1 Si (×2); C to 2 Rh"}}, "at_the_top": {"bonds_to_the_slab_Å": {"C1–Si(s)": [1.85], "C1–Rh(s)": [2.4], "C2–Rh(s)": [1.98, 2.35], "C3–Si(s)": [1.91], "C3–Rh(s)": [2.29]}, "own_bonds_Å": {"C1–C2": 1.29, "C3–H4": 1.1, "C3–H5": 1.09}, "bader_charge_e": -1.65, "bader_charges_e": {"C1": -0.76, "C2": -0.32, "C3": -0.71, "H4": 0.07, "H5": 0.06}, "work_function_eV": {"clean": 4.84, "with_it": 4.83}, "d_band_centre_of_the_bonded_atoms_when_clean_eV": -2.06, "largest_move_of_a_slab_atom_Å": 0.26, "wavenumbers_cm-1": "313i 213 242 306 335 410 526 598 692 923 954 1319 1625 2986 3093", "structure_Å": "C1 0.00 0.00 1.32; C2 -0.81 0.95 0.99; C3 -1.25 2.82 1.54; H4 -0.20 2.92 1.83; H5 -1.92 2.63 2.38; Rh(s) 0.69 0.84 -0.82; Si(s) 0.45 -1.44 0.26; Rh(s) -1.90 1.82 -0.41; Si(s) -1.70 4.18 0.26"}}, "run_times": ["a search for a fragment's poses with the learned potential PET-MAD (101 atoms): 474 s on 16 vCPUs (AMD EPYC).", "a search for a step's saddles with the learned potential PET-MAD (101 atoms): 1,192 s on 16 vCPUs (AMD EPYC).", "rev-vdW-DF2 search for a saddle and its ends in our DFT code, with the learned potential PET-MAD choosing the steps (101 atoms): 370 s on 16 vCPUs (AMD EPYC).", "rev-vdW-DF2 relaxation of a slab in our DFT code (96 atoms): 34 s on 16 vCPUs (AMD EPYC).", "rev-vdW-DF2 single point on a slab in our DFT code, with a search for lower electronic states, 3 runs (96 to 101 atoms): 20 to 283 s each on 16 vCPUs (AMD EPYC).", "r²SCAN+rVV10 single point on a slab in our DFT code, with a search for lower electronic states, 2 runs (96 to 101 atoms): 98 to 315 s each on 16 vCPUs (AMD EPYC, Intel Xeon).", "optB88-vdW single point on a slab in our DFT code, with a search for lower electronic states, 2 runs (96 to 101 atoms): 31 to 34 s each on 16 vCPUs (AMD EPYC).", "RPBE single point on a slab in our DFT code, with a search for lower electronic states, 2 runs (96 to 101 atoms): 19 to 42 s each on 16 vCPUs (AMD EPYC, Intel Xeon).", "searches for saddles and their ends with a learned potential, and not DFT (101 atoms): 6 s on one shared H100.", "rev-vdW-DF2 force constants of an adsorbate by finite differences in our DFT code (101 atoms): 557 s on 16 vCPUs (AMD EPYC)."]}